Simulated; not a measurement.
{"formula": "C17H18Br2N2O", "space_group": "C2/c", "property": "orbital make-up of the electronic states", "method": {"name": "r²SCAN+rVV10, with Löwdin's projections of the states", "program": "our DFT code", "known_error": "In our tests on 61 crystals, our DFT code and VASP agreed within 0.05 eV on a centre and 1 point on a share nine times in ten, but another choice of orbitals often changes a share by 10 to 60% of itself, and typically moves a centre by 0.1 eV, or by 0.3 for an early metal's d and 0.7 for a metal's p."}, "notes": ["Our DFT code projects the states on free atoms' orbitals, made orthogonal by Löwdin's method, and our own script averages over energy, so counts and shares are approximate.", "A shell's centre is the mean energy of the middle 80% of its filled states, over all its element's atoms, and its marks are the means around their 10% and 90% points. Its count includes its share of the bonds, so a formally empty shell has one too.", "What a shell has below the lowest energy that is counted, as in the 2s bands of N, O and F, is left out, so its count can be short.", "Energies are from the valence-band top, and states are counted down to −12 eV. A shell may have gaps between its marks, so its centre is a mean and needn't be a level. Weight in a distant band can pull a mark far out, and the centre too.", "The shares of the highest filled and the lowest empty state are means over any states that are degenerate with them. Those within 0.3 eV can differ, since a flatter band nearby can outweigh that state.", "The rest of the states lies in shells that aren't named, such as most elements' outer s, or in no orbital, as between the atoms.", "These states are calculated without spin–orbit coupling, which would split Br 4p.", "The remaining notes are on the crystal's structure and ground state.", "In a crystal of molecules, the gap in r²SCAN+rVV10 was typically 35 to 45% narrower than by G₀W₀ in our tests."], "values": {"filled_shells": {"C 2p": {"electrons_per_atom": 2.8, "centre_eV": -5.48, "lower_mark_eV": -9.4, "upper_mark_eV": -1.9}, "H 1s": {"electrons_per_atom": 0.7, "centre_eV": -5.83, "lower_mark_eV": -9.6, "upper_mark_eV": -3.4}, "O 2p": {"electrons_per_atom": 4.6, "centre_eV": -3.61, "lower_mark_eV": -6.9, "upper_mark_eV": -1.0}, "N 2p": {"electrons_per_atom": 3.1, "centre_eV": -4.56, "lower_mark_eV": -8.2, "upper_mark_eV": -0.2}, "Br 4p": {"electrons_per_atom": 5.0, "centre_eV": -3.01, "lower_mark_eV": -6.1, "upper_mark_eV": -1.5}}, "shares_within_0.3_eV_of_the_valence_band_top_percent": {"N 2p": 40, "C 2p": 39, "H 1s": 9, "O 2p": 4, "Br 4p": 4, "the rest": 3}, "shares_within_0.3_eV_of_the_conduction_band_bottom_percent": {"C 2p": 70, "O 2p": 16, "N 2p": 6, "H 1s": 2, "Br 4p": 1, "the rest": 5}, "shares_of_the_highest_filled_state_percent": {"N 2p": 40, "C 2p": 40, "H 1s": 9, "O 2p": 6, "Br 4p": 3, "the rest": 3}, "shares_of_the_lowest_empty_state_percent": {"C 2p": 70, "O 2p": 15, "N 2p": 5, "H 1s": 3, "Br 4p": 1, "the rest": 6}}, "structure": {"cell": {"a": 18.225, "b": 8.044, "c": 13.8, "beta": 129.15}, "sites": [["C", "4e", 0, 0.2302, 0.25], ["C", "8f", 0.0472, 0.3195, 0.2092], ["C", "8f", 0.0584, 0.231, 0.1318], ["C", "8f", 0.0813, 0.4825, 0.241], ["C", "8f", 0.0978, 0.3032, 0.0839], ["C", "8f", 0.1249, 0.4478, 0.6973], ["C", "8f", 0.1345, 0.467, 0.1165], ["C", "8f", 0.1828, 0.2777, 0.5758], ["C", "8f", 0.2507, 0.0381, 0.9219], ["H", "8f", 0.0309, 0.1054, 0.1053], ["H", "8f", 0.0771, 0.4459, 0.8038], ["H", "8f", 0.121, 0.2194, 0.5566], ["H", "8f", 0.1528, 0.3229, 0.7262], ["H", "8f", 0.1816, -0.01, 0.8408], ["H", "8f", 0.1871, 0.2372, 0.504], ["H", "8f", 0.2467, 0.2348, 0.6667], ["H", "8f", 0.2584, -0.0136, 0.5057], ["H", "8f", 0.2483, 0.3283, 0.088], ["O", "4e", 0, 0.0764, 0.25], ["N", "8f", 0.1732, 0.4572, 0.5684], ["Br", "8f", 0.0856, 0.1779, 0.9571]], "relaxed_in": "r²SCAN+rVV10", "starting_structure": "a measured one from the Crystallography Open Database"}, "ground_state": {"method": "r²SCAN+rVV10", "program": "our DFT code", "energy_above_hull_meV_per_atom": 261, "magnetic_order": "none"}, "notes_on_the_results": {"notes": ["The remaining notes are on the crystal's structure and ground state.", "Its volume ends 8% smaller than in the measured structure from which it began. The calculation leaves out thermal and zero-point expansion."]}, "run_times": {"this_property": ["Our DFT code, r²SCAN+rVV10 single point with density of states (80 atoms, 4×4×4 k-mesh, 8×8×8 k-mesh for the density of states): 3.4 min on 16 vCPUs (AMD EPYC)."]}}